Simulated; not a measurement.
{"formula": "ZrCoAs", "space_group": "Pnma", "property": "phonon-limited electrical resistivity", "method": {"name": "An attempt at harmonic phonons and their coupling to each spin's electrons by linear response in PBEsol, without spin–orbit coupling", "program": "dft", "known_error": "It leaves out magnons and disorder of the spins, and in our tests it gave 0.24 to 0.79 times the measured resistivities of seven magnets that are ordered at 300 K, and Fe's current a polarisation of 21%, against 77% measured in a film (arXiv:2412.20531)."}, "notes": ["It's in PBEsol since we don't run r²SCAN's linear response on magnets.", "The remaining notes are on the crystal's structure and ground state.", "r²SCAN puts the magnetic metals Cr, Fe and Co too low in energy beside many of their compounds, so one that has been made can seem unstable, most of all where that element is among its competing phases."], "caution": "The crystal's structure or ground state is in some doubt; see the notes after the results.", "structure": {"cell": {"a": 6.517, "b": 3.842, "c": 7.223}, "sites": [["Zr", "4c", 0.0158, 0.25, 0.1891], ["Co", "4c", 0.137, 0.25, 0.5628], ["As", "4c", 0.271, 0.25, 0.888]], "relaxed_in": "r²SCAN", "starting_structure": "a calculated one from the Materials Cloud three-dimensional crystals database, as copied in the data set Massive Atomic Diversity"}, "values": {"resistivity_300K_microohm_cm": null}, "ground_state": {"method": "r²SCAN", "program": "dft", "energy_above_hull_meV_per_atom": 35, "magnetic_order": "antiferromagnetic", "kind_of_order_is_decided_in_this_method": false}, "notes_on_the_results": {"notes": ["No value is given. PBEsol loses its moments, so the response would be of another state than the ground state's. Either state may be the real one.", "The remaining notes are on the crystal's structure and ground state.", "The crystal lies 35 meV per atom above another structure of this formula, one built by analogy with a form of ZrIrAs, in space group F-43m.", "The magnetic order is undecided, since the lowest states are too close to rank with confidence. DFT often gives a metal weak moments that the real one lacks, so this one's may not be real.", "The ground state's bands, in r²SCAN, touch or overlap only slightly, and that functional can close a real gap."]}, "run_times": {"this_property": ["PBEsol single point, 2 runs (12 atoms): 16 s (54 k-points, spin-polarised) and 20 s (500 k-points) on 4 vCPUs (Intel Xeon).", "PBEsol single point (12 atoms, 500 k-points, spin-polarised): 30 s on 16 vCPUs (Intel Xeon).", "PBEsol relaxation (12 atoms, 224 k-points, 6 steps): 11 s on 16 vCPUs (Intel Xeon).", "Together these used 13 vCPU-minutes."]}}